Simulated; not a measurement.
{"series": "CH2CHCH(CH2)O* → CH2CCH(CH2)O* + H*, on the clean faces of conductors", "what_changes": "the face", "about": "These values are gathered from the members' own records, and the series may have further members that aren't given here. A pair of members is compared in the methods that have both. The methods disagree on it if two put it in opposite orders, each by more than any stated margin, and it's otherwise too close to tell if one is within that margin. Signs are counted likewise. A percentage is null where the mean size is within the margin. Agreement between methods doesn't show that they're right.", "quantities": [{"quantity": "the reaction's energy, in eV", "methods_and_checks": ["Plane-wave PAW DFT. rev-vdW-DF2 made the structures and vibrations, from starts that learned potentials proposed, and r²SCAN+rVV10, optB88-vdW and RPBE are single points on those structures. optB88-vdW is close kin to rev-vdW-DF2, so their agreement shows little, and RPBE has no dispersion, so it binds large fragments too weakly. A star marks what is adsorbed. Each fragment is alone in its cell on a clean face, where a film that grows is crowded and rough. Energies are electronic, with no zero-point energy unless they say so. Against 9 binding energies of H, O and small molecules on Ru, Rh and Ir, derived from measurements, the mean absolute error was 0.33 eV (29% of the mean size) in rev-vdW-DF2, 0.49 (43%) in r²SCAN+rVV10, 0.33 (29%) in optB88-vdW and 0.29 (25%) in RPBE. In rev-vdW-DF2, all of them were too strong. RPBE's error is mostly that of NH₃ and two alkanes, which it binds too weakly or not at all. In rev-vdW-DF2, 7 differences between them of over 0.2 eV (0.61 on average) were 25% off, and 100% had the right sign. So rev-vdW-DF2 missed our pass mark (0.2 eV and 25%, with differences under 50% off and 85% right in sign). Trends between faces are barely tested. No measured case had a halogen, a precursor or a large ligand, or was on Mo or a compound."], "members": [{"member": "Ir(100)", "rev-vdW-DF2": -0.09, "r²SCAN+rVV10": -0.13, "optB88-vdW": -0.01, "RPBE": -0.09}, {"member": "Rh(100)", "rev-vdW-DF2": 0.19, "r²SCAN+rVV10": 0.08, "optB88-vdW": 0.3, "RPBE": 0.33}], "agreement": {"margin": 0.05, "all methods but RPBE": {"on_each_member's_sign": {"agree": 1, "disagree": 0, "too_close_to_tell": 1}, "on_each_pair's_order": {"agree": 1, "disagree": 0}}, "all methods": {"on_each_member's_sign": {"agree": 1, "disagree": 0, "too_close_to_tell": 1}, "on_each_pair's_order": {"agree": 1, "disagree": 0}}, "r²SCAN+rVV10 against rev-vdW-DF2": {"on_each_member's_sign": {"agree": 2, "disagree": 0}, "on_each_pair's_order": {"agree": 1, "disagree": 0}, "mean_difference": -0.075, "mean_absolute_difference_as_percent_of_the_mean_size": 53.6, "mean_absolute_difference_in_changes_between_members_as_percent_of_their_mean_size": 25.0}, "optB88-vdW against rev-vdW-DF2": {"on_each_member's_sign": {"agree": 1, "disagree": 0, "too_close_to_tell": 1}, "on_each_pair's_order": {"agree": 1, "disagree": 0}, "mean_difference": 0.095, "mean_absolute_difference_as_percent_of_the_mean_size": 67.9, "mean_absolute_difference_in_changes_between_members_as_percent_of_their_mean_size": 10.7}, "RPBE against rev-vdW-DF2": {"on_each_member's_sign": {"agree": 2, "disagree": 0}, "on_each_pair's_order": {"agree": 1, "disagree": 0}, "mean_difference": 0.07, "mean_absolute_difference_as_percent_of_the_mean_size": 50.0, "mean_absolute_difference_in_changes_between_members_as_percent_of_their_mean_size": 50.0}}}, {"quantity": "the barrier, as the rise from the reactants to the highest of them, the top and the products, in eV", "methods_and_checks": ["Plane-wave PAW DFT. rev-vdW-DF2 made the structures and vibrations, from starts that learned potentials proposed, and r²SCAN+rVV10, optB88-vdW and RPBE are single points on those structures. optB88-vdW is close kin to rev-vdW-DF2, so their agreement shows little, and RPBE has no dispersion, so it binds large fragments too weakly. A star marks what is adsorbed. Each fragment is alone in its cell on a clean face, where a film that grows is crowded and rough. Energies are electronic, with no zero-point energy unless they say so. Against 15 barriers of small molecules on Ru, Rh, Ir and NiAl, derived from measurements (three are those of functionals that match molecular beams, one of them RPBE), the mean absolute error was 0.41 eV (46% of the mean size) in rev-vdW-DF2, 0.50 (55%) in r²SCAN+rVV10, 0.35 (39%) in optB88-vdW and 0.16 (18%) in RPBE. On average rev-vdW-DF2 put the 7 from the gas 0.56 eV (77%) too low, the 5 splittings on the surface 0.29 eV (31%) too low and the 3 recombinations 0.28 eV (22%) too high. In rev-vdW-DF2, 29 differences between them of over 0.2 eV (0.87 on average) were 58% off, and 86% had the right sign. So rev-vdW-DF2 missed our pass mark (0.2 eV and 25%, with differences under 50% off and 85% right in sign). RPBE met it. Trends between faces are barely tested. No measured case had a halogen, a precursor or a large ligand, or was on Mo or a silicide."], "members": [{"member": "Ir(100)", "rev-vdW-DF2": 0.51, "r²SCAN+rVV10": 0.52, "optB88-vdW": 0.59, "RPBE": 0.5}, {"member": "Rh(100)", "rev-vdW-DF2": 0.79, "r²SCAN+rVV10": 0.73, "optB88-vdW": 0.91, "RPBE": 0.93}], "agreement": {"margin": 0.05, "all methods but RPBE": {"on_each_member's_sign": {"agree": 2, "disagree": 0}, "on_each_pair's_order": {"agree": 1, "disagree": 0}}, "all methods": {"on_each_member's_sign": {"agree": 2, "disagree": 0}, "on_each_pair's_order": {"agree": 1, "disagree": 0}}, "r²SCAN+rVV10 against rev-vdW-DF2": {"on_each_member's_sign": {"agree": 2, "disagree": 0}, "on_each_pair's_order": {"agree": 1, "disagree": 0}, "mean_difference": -0.025, "mean_absolute_difference_as_percent_of_the_mean_size": 5.4, "mean_absolute_difference_in_changes_between_members_as_percent_of_their_mean_size": 25.0}, "optB88-vdW against rev-vdW-DF2": {"on_each_member's_sign": {"agree": 2, "disagree": 0}, "on_each_pair's_order": {"agree": 1, "disagree": 0}, "mean_difference": 0.1, "mean_absolute_difference_as_percent_of_the_mean_size": 15.4, "mean_absolute_difference_in_changes_between_members_as_percent_of_their_mean_size": 14.3}, "RPBE against rev-vdW-DF2": {"on_each_member's_sign": {"agree": 2, "disagree": 0}, "on_each_pair's_order": {"agree": 1, "disagree": 0}, "mean_difference": 0.065, "mean_absolute_difference_as_percent_of_the_mean_size": 11.5, "mean_absolute_difference_in_changes_between_members_as_percent_of_their_mean_size": 53.6}}}]}